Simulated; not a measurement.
{"step": "Mo(CH3NCH2)(N(CH3)2)3* → Mo(N(CH3)2)3* + CH3NCH2*", "face": "tetragonal MoSi₂(112)", "about": "Part of a network of reactions for the thermal atomic layer deposition of MoSi2 on itself. The slab was cut from the crystal at rev-vdW-DF2's lattice (a = 3.215, c = 7.867 Å), and is 8.3 Å thick, with its lowest 57% of atoms held and Si outermost. In rev-vdW-DF2 it had the lowest surface energy of 19 endings of 9 low-index faces that aren't polar, each in its smallest cell, at chemical potentials midway between those of the film's equilibria with its two neighbouring solids. In rev-vdW-DF2's tests of this slab with Cl, CO and an adatom, a finer k-mesh than the energies' moved an energy of adsorption by up to 0.02 eV (1.8%), a wider cell (where the site was the same) by 0.03 eV (2.3%), and more held layers by 0.09 eV (7.4%), where the percentages are of those energies' mean size. Its outer atoms shift off their symmetric places, in patterns that lie within 0.02 eV a cell of one another. The film is taken to be this form of the crystal, though it may grow in another, or be amorphous.", "method": "Plane-wave PAW DFT in our DFT code. rev-vdW-DF2 made the structures and vibrations, from starts that learned potentials proposed, and r²SCAN+rVV10, optB88-vdW and RPBE are single points on those structures. optB88-vdW is close kin to rev-vdW-DF2, so their agreement shows little, and RPBE has no dispersion, so it binds large fragments too weakly. A star marks what is adsorbed. Each fragment is alone in its cell on a clean face, where a film that grows is crowded and rough. Energies are electronic, with no zero-point energy unless they say so. The slab is Mo32Si80, with its lowest 64 atoms held, in a cell of 1.65 nm² by 27.5 Å, with a dipole correction. Its k-mesh is 2×2 shifted for structures and 2×2 shifted for energies, which are extrapolated from a Gaussian smearing of 0.2 eV. Each energy had a search for lower electronic states. rev-vdW-DF2's also tested for a magnet, and the other methods have spin only where it found one. Wavenumbers are with the slab held still, so by the reduced mass the stretch of a bond to one of its atoms is too low, by up to about half where that atom is much the lighter. Reactants and products are each at their lowest found, and apart, from runs that aren't among those timed here. Atoms count as bonded within 1.22 times the sum of their covalent radii plus 0.1 Å, and hollows of different stacking aren't told apart.", "search": "The learned potential PET-MAD began 18 scans and 40 guesses with the bonds half made, and refined the lowest, which it also tried at 24 other places. Another learned potential climbed from 32 copies of the lowest tops. DFT tried 2 of the lowest paths, and a lower one may exist. Moves between sites and conformers are taken to be faster than the step. One calculator jumped between all these structures, which is the likely cause of any warning on its trajectory's energy.", "known_errors": ["Against 15 barriers of small molecules on Ru, Rh, Ir and NiAl, derived from measurements (three are those of functionals that match molecular beams, one of them RPBE), the mean absolute error was 0.41 eV (46% of the mean size) in rev-vdW-DF2, 0.50 (55%) in r²SCAN+rVV10, 0.35 (39%) in optB88-vdW and 0.16 (18%) in RPBE. On average rev-vdW-DF2 put the 7 from the gas 0.56 eV (77%) too low, the 5 splittings on the surface 0.29 eV (31%) too low and the 3 recombinations 0.28 eV (22%) too high. In rev-vdW-DF2, 29 differences between them of over 0.2 eV (0.87 on average) were 58% off, and 86% had the right sign. So rev-vdW-DF2 missed our pass mark (0.2 eV and 25%, with differences under 50% off and 85% right in sign). RPBE met it. Trends between faces are barely tested. No measured case had a halogen, a precursor or a large ligand, or was on Mo or a silicide.", "In all 26 whole reactions that were checked against tabulated enthalpies (of metal halides, carbonyls and RuO₄), all four methods put the way from the gaseous precursor to the film too far uphill, by a mean 1.6 to 1.9 eV a molecule (47% to 57% of the mean size). Their spread doesn't show this error, and how it's shared among the steps is unknown.", "A random 162 steps were searched again on PET-MAD alone, about three times as hard and from another seed. In rev-vdW-DF2 its top was over 0.1 eV lower (about 14% of a typical barrier) in 24, and that much higher in 11. Only 10 of the lower ones were converged saddles that lead to the products, and those were at most 0.5 eV lower.", "As a test of the program alone, VASP made r²SCAN+rVV10 single points on the same structures for 1099 steps of smaller fragments without spin. Its barriers differed from our DFT code's by a mean 0.004 eV (0.6% of their mean size), and by at most 0.03."], "outcome": "The top is a saddle that was converged on DFT's forces, with a negative curvature along its mode. DFT relaxations from its two sides gave the structures before and after it. Those could stop at 0.05 eV/Å, so either may be a shelf and no true minimum.", "top_above_the_reactants_eV": {"rev-vdW-DF2": 0.63, "r²SCAN+rVV10": 0.5, "optB88-vdW": 0.62, "RPBE": 0.73, "range": "0.23 eV, 37% of their mean size (0.13 eV without RPBE)"}, "reaction_energy_eV": {"rev-vdW-DF2": -1.8, "r²SCAN+rVV10": -2.02, "optB88-vdW": -1.64, "RPBE": -1.99, "range": "0.38 eV, 20% of their mean size (0.38 eV without RPBE)", "signs": "agree"}, "rates": {"about": "By transition-state theory, at kT/h over the highest in free energy of the top and the two sides, with no tunnelling, diffusion or count of equivalent paths. Where two fragments meet, a constant is per site, and is to be multiplied by both coverages. The adsorbate's atoms vibrate harmonically on a rigid slab, with imaginary modes and those under 50 cm⁻¹ raised to that, which understates the entropy of what is loosely bound.", "°C": [200, 300, 400], "forward": {"rev-vdW-DF2_zero_point_change_to_the_top_eV": 0.01, "rev-vdW-DF2_prefactor_over_the_top_at_300_°C_per_s": "1.2e+12", "log10_rate_constant_per_s": {"rev-vdW-DF2": [5.3, 6.4, 7.3], "r²SCAN+rVV10": [6.6, 7.6, 8.3], "optB88-vdW": [5.3, 6.5, 7.3], "RPBE": [4.1, 5.5, 6.5], "range": [2.5, 2.1, 1.8], "range_without_RPBE": [1.3, 1.2, 1.0]}}, "backward": {"rev-vdW-DF2_zero_point_change_to_the_top_eV": 0.0, "rev-vdW-DF2_prefactor_over_the_top_at_300_°C_per_s": "1.2e+12", "log10_rate_constant_per_s": {"rev-vdW-DF2": [-13.8, -9.3, -6.1], "r²SCAN+rVV10": [-14.7, -10.1, -6.8], "optB88-vdW": [-12.1, -7.9, -4.9], "RPBE": [-16.9, -11.9, -8.3], "range": [4.8, 4.0, 3.4], "range_without_RPBE": [2.6, 2.2, 1.9]}}}, "in_rev-vdW-DF2": {"apart": {"Mo(CH3NCH2)(N(CH3)2)3*": "Mo to 2 Si; C to 1 Si; N to 1 Si (×2)", "Mo(N(CH3)2)3*": "Mo to 2 Mo and 5 Si; N to 1 Si (×3)", "CH3NCH2*": "C to 1 Si; N to 1 Si"}, "along_the_path": {"before": {"eV_against_the_top_on_the_structures_mesh": -0.05, "parting_Mo1–N5_Å": 2.3, "bonded": "Mo to 1 Mo and 3 Si; C to 1 Si; N to 1 Si (×3)"}, "top": {"eV_against_the_top_on_the_structures_mesh": 0.0, "parting_Mo1–N5_Å": 2.58, "bonded": "Mo to 1 Mo and 4 Si; C to 1 Si; N to 1 Si (×3)"}, "after": {"eV_against_the_top_on_the_structures_mesh": -0.53, "parting_Mo1–N5_Å": 3.7, "bonded": "Mo to 1 Mo and 4 Si; C to 1 Si; N to 1 Si (×3)"}}, "at_the_top": {"bonds_to_the_slab_Å": {"Mo1–Mo(s)": [2.61], "Mo1–Si(s)": [2.7, 2.76, 2.87, 3.15], "C2–Si(s)": [1.95], "N5–Si(s)": [1.88], "N23–Si(s)": [1.82], "N32–Si(s)": [1.83]}, "own_bonds_Å": {"Mo1–N5": 2.58, "C2–N5": 1.51, "N5–C6": 1.48, "Mo1–N14": 2.01, "C10–N14": 1.45, "N14–C15": 1.45, "Mo1–N23": 2.33, "C19–N23": 1.48, "N23–C24": 1.47, "Mo1–N32": 2.36, "C28–N32": 1.48, "N32–C33": 1.49}, "bader_charge_e": -1.96, "bader_charges_e": {"Mo1": 1.13, "C2": -0.34, "N5": -1.29, "C6": 0.3, "C10": 0.34, "N14": -1.03, "C15": 0.33, "C19": 0.3, "N23": -1.36, "C24": 0.31, "C28": 0.29, "N32": -1.35, "C33": 0.29}, "work_function_eV": {"clean": 4.59, "with_it": 3.48}, "d_band_centre_of_the_bonded_atoms_when_clean_eV": -0.27, "largest_move_of_a_slab_atom_Å": 0.92, "wavenumbers_cm-1": "34 55 78 88 104 136 141 151 163 164 172 191 213 216 235 242 254 259 270 273 282 290 296 308 315 322 330 350 370 398 399 427 468 473 504 518 537 618 714 815 883 906 917 1000 1009 1015 1027 1046 1066 1070 1081 1090 1097 1097 1109 1126 1131 1137 1141 1195 1203 1212 1219 1373 1377 1380 1382 1394 1399 1402 1403 1407 1417 1418 1425 1429 1431 1437 1441 1442 1444 1448 1453 1456 1463 2833 2855 2859 2873 2883 2886 2888 2896 2904 2908 2941 2951 2957 2967 2975 2981 2984 2985 3011 3045 3050 3085 3089", "structure_Å": "Mo1 0.00 0.00 1.56; C2 -1.34 3.60 1.93; H3 -2.31 3.99 2.30; H4 -0.58 3.92 2.66; N5 -1.47 2.09 1.89; C6 -2.37 1.73 3.00; H7 -1.98 2.15 3.95; H8 -3.39 2.14 2.85; H9 -2.45 0.65 3.11; C10 1.76 -1.97 3.34; H11 1.31 -2.86 3.84; H12 2.61 -1.65 3.98; H13 2.16 -2.30 2.37; N14 0.78 -0.92 3.17; C15 0.22 -0.49 4.44; H16 -0.27 -1.32 4.99; H17 -0.53 0.30 4.29; H18 1.00 -0.08 5.11; C19 3.05 0.66 2.48; H20 3.21 -0.32 2.02; H21 3.95 1.28 2.34; H22 2.88 0.54 3.56; N23 1.88 1.34 1.88; C24 1.70 2.62 2.59; H25 1.04 3.28 2.03; H26 2.68 3.14 2.69; H27 1.28 2.44 3.60; C28 -3.03 -1.47 2.27; H29 -3.48 -0.62 1.74; H30 -3.63 -2.37 2.05; H31 -3.07 -1.29 3.36; N32 -1.63 -1.68 1.85; C33 -1.17 -2.92 2.54; H34 -1.15 -2.76 3.62; H35 -0.18 -3.22 2.19; H36 -1.88 -3.74 2.31; Mo(s) 0.12 0.10 -1.04; Si(s) 1.06 -2.28 -0.34; Si(s) -1.89 1.38 0.21; Si(s) 1.98 1.43 0.06; Si(s) -1.35 -1.88 0.05; Si(s) -1.19 4.35 0.14"}}, "notes": ["Whatever has over nine atoms other than H is in a wider cell than the rest. Each energy is taken against its own cell's clean slab."], "doubts": ["Some of these results are doubtful; see the notes after them."], "notes_on_the_results": {"doubts": ["On a rigid slab the saddle has no imaginary mode, so its lowest one is left out of the rates.", "The top moves an atom of the slab by 0.92 Å, so it doesn't simply lie on the face as that was cut."]}, "run_times": ["a search for a fragment's poses with the learned potential PET-MAD (148 atoms): 2,124 s on 16 vCPUs (AMD EPYC).", "a search for a step's saddles with the learned potential PET-MAD (148 atoms): 2,627 s on 16 vCPUs (AMD EPYC).", "rev-vdW-DF2 search for a saddle and its ends in our DFT code, with the learned potential PET-MAD choosing the steps (148 atoms): 1,690 s on 16 vCPUs (AMD EPYC).", "rev-vdW-DF2 relaxation of a slab in our DFT code (112 atoms): 64 s on 16 vCPUs (AMD EPYC).", "rev-vdW-DF2 single point on a slab in our DFT code, with a search for lower electronic states, 3 runs (112 to 148 atoms): 41 to 309 s each on 16 vCPUs (AMD EPYC).", "r²SCAN+rVV10 single point on a slab in our DFT code, with a search for lower electronic states, 2 runs (112 to 148 atoms): 120 to 167 s each on 16 vCPUs (AMD EPYC).", "optB88-vdW single point on a slab in our DFT code, with a search for lower electronic states, 2 runs (112 to 148 atoms): 40 to 59 s each on 16 vCPUs (AMD EPYC).", "RPBE single point on a slab in our DFT code, with a search for lower electronic states, 2 runs (112 to 148 atoms): 36 to 45 s each on 16 vCPUs (AMD EPYC).", "searches for saddles and their ends with a learned potential, and not DFT (148 atoms): 20 s on one shared H100.", "rev-vdW-DF2 force constants of an adsorbate by finite differences in our DFT code, 6 runs (148 atoms): 1,111 to 1,382 s each on 16 vCPUs (AMD EPYC)."]}